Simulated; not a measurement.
{"formula": "NaBiCr2O8", "space_group": "I-4m2", "property": "orbital make-up of the electronic states", "method": {"name": "r²SCAN, with Löwdin's projections of the states", "program": "our DFT code", "known_error": "In our tests on 61 crystals, our DFT code and VASP agreed within 0.05 eV on a centre and 1 point on a share nine times in ten, but another choice of orbitals often changes a share by 10 to 60% of itself, and typically moves a centre by 0.1 eV, or by 0.3 for an early metal's d and 0.7 for a metal's p."}, "notes": ["Our DFT code projects the states on free atoms' orbitals, made orthogonal by Löwdin's method, and our own script averages over energy, so counts and shares are approximate.", "A shell's centre is the mean energy of the middle 80% of its filled states, over all its element's atoms, and its marks are the means around their 10% and 90% points. Its count includes its share of the bonds, so a formally empty shell has one too.", "What a shell has below the lowest energy that is counted, as in the 2s bands of N, O and F, is left out, so its count can be short.", "Energies are from the valence-band top, and states are counted down to −12 eV, or −17 for Bi 6s. A shell may have gaps between its marks, so its centre is a mean and needn't be a level. Weight in a distant band can pull a mark far out, and the centre too.", "The shares of the highest filled and the lowest empty state are means over any states that are degenerate with them. Those within 0.3 eV can differ, since a flatter band nearby can outweigh that state.", "The rest of the states lies in shells that aren't named, such as most elements' outer s, or in no orbital, as between the atoms. Most metals' empty p shells aren't projected on, so their neighbours' counts and shares take in part of that weight.", "These states are calculated without spin–orbit coupling, which would split Bi 6p.", "The remaining notes are on the crystal's structure and ground state.", "With spin–orbit coupling a gap in r²SCAN is usually too narrow, so it needn't be nearer the real one than the gap without."], "values": {"filled_shells": {"Bi 6s": {"electrons_per_atom": 1.8, "centre_eV": -7.35, "lower_mark_eV": -8.9, "upper_mark_eV": -0.6}, "Bi 6p": {"electrons_per_atom": 1.0, "centre_eV": -3.97, "lower_mark_eV": -4.6, "upper_mark_eV": -1.5}, "Cr 3d": {"electrons_per_atom": 3.9, "centre_eV": -3.52, "lower_mark_eV": -4.5, "upper_mark_eV": -2.3}, "O 2p": {"electrons_per_atom": 4.7, "centre_eV": -1.96, "lower_mark_eV": -4.1, "upper_mark_eV": -0.3}}, "shares_within_0.3_eV_of_the_valence_band_top_percent": {"O 2p": 95, "Bi 6s": 2, "Cr 3d": 1, "the rest": 1}, "shares_within_0.3_eV_of_the_conduction_band_bottom_percent": {"Cr 3d": 58, "O 2p": 25, "Bi 6p": 12, "the rest": 5}, "shares_of_the_highest_filled_state_percent": {"O 2p": 100}, "shares_of_the_lowest_empty_state_percent": {"Cr 3d": 60, "O 2p": 20, "Bi 6p": 16, "the rest": 4}}, "structure": {"cell": {"a": 7.255, "c": 6.282}, "sites": [["Na", "2a", 0, 0, 0], ["Bi", "2c", 0, 0.5, 0.25], ["Cr", "2b", 0, 0, 0.5], ["Cr", "2d", 0, 0.5, 0.75], ["O", "8i", 0.1821, 0, 0.6547], ["O", "8i", 0.3226, 0, 0.0868]], "relaxed_in": "r²SCAN", "starting_structure": "a calculated one, made by putting other elements into a structure from the Materials Project or the Crystallography Open Database and relaxing it with the learned potential PET-OMat"}, "ground_state": {"method": "r²SCAN", "program": "our DFT code", "energy_above_hull_meV_per_atom": 0, "magnetic_order": "none"}, "notes_on_the_results": {"notes": ["The remaining notes are on the crystal's structure and ground state.", "Without spin–orbit coupling, a wide gap in r²SCAN of an oxide of Bi is typically within about 10% of the measured edge of absorption."]}, "run_times": {"this_property": ["Our DFT code, r²SCAN single point with density of states (12 atoms, 6×6×6 k-mesh, 12×12×12 k-mesh for the density of states): 40 s on 16 vCPUs (Intel Xeon)."]}}